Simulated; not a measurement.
{"film": "amorphous In–Ga–Zn oxide (In:Ga:Zn = 2:3:1)", "defect": "one added H", "series": "Added H atoms in amorphous In–Ga–Zn oxide (In:Ga:Zn = 2:3:1), from site to site", "method": "Plane-wave PAW DFT in our DFT code, at the one k-point (¼, ¼, ¼) and at the film's own fixed lattice. r²SCAN found the structures, with the middle of a smooth cutoff at 330 eV in the searches and then at 540 eV. HSE06, DD-PBE0 and HISS are single points at those structures, at 510 eV. DD-PBE0 has 1/ε∞ = 0.282 of exact exchange, by the film's calculated ε∞, and HISS is a double range-separated hybrid. An even number of electrons was relaxed without spin, and then tested for a lower magnetic state in r²SCAN, but in the hybrids only at saddles with a narrow gap. \"HSE06, relaxed\" is no single point, but has each structure converged again in HSE06. At each charge DFT relaxed starting structures about the site, and for a full shell that stayed there a learned potential proposed more. The lowest form at the site was taken, which needn't be the lowest in the cell. Where hops were searched, it then settled, step by step, into any lower minimum that it reaches with its electrons kept, either over less than 0.2 eV or, if that minimum is no hop away, by a way no higher than its lowest hop. Values are for the settled form unless they say otherwise. H was searched throughout one sphere, of radius 3.5 Å about an O, so its forms lie at different places. At +1 it's a hydroxyl. At −1 it was searched as H⁻ on metal, and separately as a hydroxyl beside two electrons that metals trap within 4.2 Å of the H, and a level takes the lower of those in each method unless it says otherwise. That second search mostly began by drawing two metals together as the O between them made way. It had no learned potential, hops or settling, so how fast its form arises is unknown, and charge 0 wasn't started from it. A formation energy has the Fermi level at the conduction edge, counts O from ½O₂ and H from ½H₂ at rest, and has Kumagai and Oba's correction for a charge's images. A level (q/q′) is the Fermi level at which those charges tie. Levels are counted from the same method's conduction edge in the perfect cell, with its atoms at rest, so a negative one is in the gap and a positive one in the band. That edge is at Γ, from a 2×2×2 mesh. Electrons that spread over more than a quarter of the atoms are the band's, and give no value. Atoms' shares and charges, lengths and harmonic wavenumbers are r²SCAN's. A free energy adds the ideal gas and three modes for each atom that comes or goes, and no other change in the film's vibrations or edges. To see whether the glass itself had relaxed, each full shell's form was undone, with any missing O put back in the best of up to 25 holes. A form one hop away wasn't, and may include such a gain. It's the end of one of the lowest few hops, and others may end lower. In, Ga and Zn count as bonded to O within 2.65, 2.35 and 2.5 Å, and to H within 2.45, 2.2 and 2.25. A bond to O is broken or made if it passes that by 0.15 Å on both sides. Coordinates are in Å from the O, the vacant site, the H or the middle of two H.", "film's_making": "The film is modelled by 8 cubic, periodic and stoichiometric cells of 174 atoms, with no surface and no hydrogen of their own. A learned potential cooled each from a melt, at 10 K/ps from 1,900 to 700 K, at no pressure. r²SCAN relaxed the cells to zero pressure, though a cube keeps a shear stress of about 1 GPa, and aged them: it put a vacancy (neutral, and +2) or a proton at each O, or a hydride beside each metal atom, relaxed, undid that and relaxed again, and kept any form that was over 0.04 eV lower with no O–O or metal–metal bond. A wider search can still find lower ones. A sputtered or ALD film isn't made so, and its structure may differ.", "known_errors": "At 34 sites r²SCAN's search was repeated with twice the effort and another seed. Of their 60 forms, 49 kept their energy within 0.05 eV. Seven came out lower, by up to 0.4 eV (about 30% of r²SCAN's gap), and four higher, by up to 0.75. Forms in five compositions were relaxed again in cells eight times as large, in r²SCAN at the lower cutoff and with no new search. Some bare vacancies then gave their electrons to the band, and fell by 0.4 to 1.5 eV (30% of r²SCAN's gap or more), so the small cell can hold forms that a film wouldn't. They were all three neutral ones whose filled level lay within 0.3 eV of the conduction edge, three of 13 from there to 0.7, and seven of nine at +1 within 0.6, but none of 13 deeper forms. With electrons kept at the defect, 39 levels moved by 0.05 eV (root mean square; 4% of that gap), and 81 formation energies by 0.06, but 20 others, in which more than five atoms move over 0.5 Å, by 0.18 (15%). At the same structures, 16 r²SCAN levels differed in VASP by 0.04 eV, and 40 formation energies by 0.07 (root mean squares; 3 and 5% of the gap). From each method's conduction edge, 29 levels lay on average 0.57 eV higher in r²SCAN than in the RPA with G₀W₀'s edge, and 0.40 higher in HSE06 (19 and 14% of G₀W₀'s gap). DD-PBE0's and HISS's differed from the RPA's by 2 and 5% of it (root mean squares), though their gaps are 17% wider. Those tests were made before the hydroxyl was searched at −1. With about twice the starts its energy stayed within 0.05 eV at 17 of 24 sites, fell at six, by up to 0.3 eV (about 25% of r²SCAN's gap), and rose at one, by 0.4. A site then also starts from the whole cell's other minima, which lowered about one in eight, by a median of 0.3 eV and up to 1.2. Others may be missed by as much. In cells eight times as large, 20 forms with two electrons trapped beside one H were relaxed again too. Five of the nine whose filled level lay over r²SCAN's conduction edge or within 0.3 eV of it gave them to the band, but none of 11 deeper ones. With their electrons kept, their levels moved by 0.05 eV (root mean square; 3% of r²SCAN's gap). With the hydroxyl, 13 r²SCAN levels differed in VASP by 0.02 eV (2% of the gap), and 11 lay on average 0.57 eV over the RPA's, HSE06's 0.36 over, DD-PBE0's 0.04 under and HISS's 0.06 over (19, 12, 1 and 2% of G₀W₀'s gap). The correction for images puts its whole charge at the H, which by a model of two point charges lowers its level by about 0.02 eV.", "lab_check": "We found no measured thermodynamic level or formation energy of this defect in an amorphous film, so those and their trends with composition are unchecked. r²SCAN and HSE06 make H a shallow donor in crystalline ZnO, In₂O₃ and β-Ga₂O₃, as H or muonium is observed to be, while DD-PBE0 and HISS put its (+1/−1) level 0.3 eV under β-Ga₂O₃'s conduction edge. In dense amorphous InGaZnO₄ each method makes the lowest H⁺ stabler than the lowest H⁻ up to the conduction edge, in all eight cells, and in HSE06 no neutral atom was stable at any of 58 sites, as measured carriers and muons imply. A hydroxyl beside two trapped electrons, which was searched after that check, is stabler than the cell's lowest H⁺ at the edge in one of them in DD-PBE0 and HISS, and in none in r²SCAN or HSE06. With no bar set, H⁻'s filled level there (at the 50 or so sites where it stood out from the valence band) was on average 27% shallower in HSE06 than a measured state that grows with H but may be OH's, and 3 to 6% deeper in HISS and DD-PBE0. Five of hydrogen's harmonic wavenumbers in crystalline ZnO and In₂O₃ were 5.3% from measured ones in r²SCAN (root mean square, with the stretches' anharmonicity taken out), which just misses our bar of 5%. HSE06's gap of amorphous InGaZnO₄ is 21% under measured ones, and DD-PBE0's and HISS's are 8 to 9% over.", "cell": {"atoms": "In24 Ga36 Zn12 O102", "side_Å": 12.95, "film's_density_g/cm³": 5.81}, "site": "cell 3, site 137, an O that was chosen at random, apart from its cell's others", "cell's_gap_eV": {"r²SCAN": 1.6, "HSE06": 2.73, "DD-PBE0": 3.75, "HISS": 3.66, "HSE06, relaxed": 2.84}, "calculated_static_permittivity_in_the_correction": 12.9, "charges": [{"charge": "+1", "starting_structures": "62, of which 15 went to another place or bonding", "hydrogen_is": "a hydroxyl", "hydrogen": [{"nearest_O_Å": 0.978, "next_O_Å": 1.95, "between_those_O_Å": 2.87, "nearest_O's_metals": "In at 2.09 Å (6 O), Ga at 2.15 Å (5 O), In at 2.29 Å (6 O)", "Bader_charge_e": 0.62}], "from_the_chosen_site_Å": 3.5, "film's_change": {"furthest_move": "Ga by 1.05 Å", "move_over_0.5_Å": "2 Ga", "bonds_broken": "1 Ga–O", "bonds_made": "2 Ga–O"}, "atoms_within_3.5_Å_xyz": "H 0.00 0.00 0.00; O -0.03 0.93 0.29; O -0.63 -1.83 -0.19; Ga 0.42 -2.14 1.29; In 0.50 2.29 -1.21; Ga -2.37 -1.24 -0.36; O 1.79 -1.46 -1.43; O 0.33 0.65 -2.63; In -2.01 1.66 1.19; Ga 0.93 1.89 1.95; O -2.49 0.10 -1.76; O -0.65 1.15 2.77; O 2.20 -1.76 1.27; O -2.90 -0.21 1.04; Ga 2.10 0.03 -2.36; O 2.57 1.22 1.64; Ga -1.25 -0.22 -3.14; O -0.34 -1.76 2.93; O -1.98 2.73 -0.75; O 2.71 1.62 -1.46", "H's_wavenumbers_cm⁻¹": [3471, 916, 757], "formation_energy_eV": {"r²SCAN": -0.68, "HSE06": -0.55, "DD-PBE0": -0.15, "HISS": -0.29, "HSE06, relaxed": -0.48}, "of_which_the_images'_correction_in_r²SCAN_eV": 0.1, "to_add_for_a_free_energy_eV": {"for its H, against 0.05 bar of H₂": {"100 °C": 0.44}}}, {"charge": "0", "searched_without": "any start from the hydroxyl beside trapped electrons, which with one electron may be a form too, and the lowest", "starting_structures": "2, of which 1 trapped their charge elsewhere in the film and 1 gave electrons to the conduction band", "no_form": "r²SCAN found none here, and the hybrids weren't tried."}, {"charge": "−1", "searched_as": "H⁻ on metal", "starting_structures": "45, of which 13 went to another place or bonding and 7 gave electrons to the conduction band", "hydrogen_is": "H on metal", "hydrogen": [{"nearest_O_Å": 2.741, "its_metals": "Zn at 1.60 Å (3 O), Zn at 1.77 Å (4 O)", "Bader_charge_e": -0.42}], "from_the_chosen_site_Å": 3.21, "film's_change": {"furthest_move": "O by 2.52 Å", "move_over_0.5_Å": "1 O, 1 In, 1 Ga and 1 Zn", "bonds_broken": "1 Ga–O and 3 Zn–O", "bonds_made": "2 Ga–O"}, "atoms_within_3.5_Å_xyz": "H 0.00 0.00 0.00; Zn -1.50 0.44 0.33; Zn 1.05 1.36 -0.46; In 0.72 -2.04 1.37; O 2.15 -1.69 -0.15; O 0.95 -0.42 2.58; O 1.91 0.43 -2.05; O 1.12 2.25 1.49; O -0.94 0.38 -2.85; O -2.12 2.22 -0.07; Ga 0.22 1.33 2.78; O -1.59 1.09 2.41; O -3.02 -0.78 0.24; O 0.33 2.83 -1.64; O -1.26 -2.78 1.36; Ga -0.55 -1.40 -3.04", "H's_wavenumbers_cm⁻¹": [1618, 953, 628], "formation_energy_eV": {"r²SCAN": 1.18, "HSE06": 1.0, "DD-PBE0": 0.56, "HISS": 0.58, "HSE06, relaxed": 0.97}, "of_which_the_images'_correction_in_r²SCAN_eV": 0.1, "a_lower_form_one_hop_away": {"hop": "from H on metal to a hydroxyl", "barrier_in_r²SCAN_eV": 0.92, "formation_energy_eV": {"r²SCAN": 1.03, "HSE06": 0.81, "DD-PBE0": 0.41, "HISS": 0.59, "HSE06, relaxed": 0.79}}, "to_add_for_a_free_energy_eV": {"for its H, against 0.05 bar of H₂": {"100 °C": 0.31}}}, {"charge": "−1", "searched_as": "a hydroxyl beside two trapped electrons", "starting_structures": "97, of which 49 gave electrons to the conduction band, 24 went to another place or bonding and 2 trapped their charge elsewhere in the film", "hydrogen_is": "a hydroxyl", "hydrogen": [{"nearest_O_Å": 0.977, "next_O_Å": 2.2, "between_those_O_Å": 3.11, "nearest_O's_metals": "Ga at 1.90 Å (5 O), In at 2.22 Å (6 O), In at 2.54 Å (4 O)", "Bader_charge_e": 0.6}], "trapped_electrons": {"of_the_highest_filled_level": "In with 4 O has 22% (and gains 0.60 e)"}, "from_the_chosen_site_Å": 2.82, "film's_change": {"furthest_move": "In by 1.33 Å", "move_over_0.5_Å": "1 In and 1 Zn", "bonds_broken": "1 Zn–O"}, "atoms_within_3.5_Å_xyz": "H 0.00 0.00 0.00; O -0.01 0.21 0.95; O -0.16 0.47 -2.14; Ga -1.78 0.83 1.29; O -2.54 -0.35 -0.15; In 0.67 -1.57 2.07; O -0.43 -2.62 0.53; O -1.72 2.23 0.01; In 2.35 1.13 1.05; O 2.46 -1.12 1.02; In -2.30 1.09 -1.82; O 1.54 2.73 -0.09; Ga -2.23 -2.25 0.22; Ga -0.69 -1.11 -3.03; O -1.00 -2.54 -1.99; Zn -0.15 3.42 0.23", "H's_wavenumbers_cm⁻¹": [3557, 1054, 719], "trapped_electrons'_Kohn–Sham_level_eV": {"r²SCAN": 0.46, "HSE06": 0.26, "DD-PBE0": -0.43, "HISS": 0.15, "HSE06, relaxed": -0.26}, "formation_energy_eV": {"r²SCAN": 0.84, "HSE06": 0.82, "DD-PBE0": 0.54, "HISS": 0.89, "HSE06, relaxed": 0.73}, "of_which_the_images'_correction_in_r²SCAN_eV": 0.07, "to_add_for_a_free_energy_eV": {"for its H, against 0.05 bar of H₂": {"100 °C": 0.45}}, "relaxed_at_+1,_in_r²SCAN_at_the_lower_cutoff": {"over_the_form_given_at_+1_eV": 0.53, "film's_furthest_atom_from_its_first_place_Å": 0.81}}], "level_(+1/−1)_from_the_conduction_edge_eV": {"r²SCAN": 0.76, "HSE06": 0.68, "DD-PBE0": 0.35, "HISS": 0.44, "HSE06, relaxed": 0.61}, "that_level_with_each_form_at_−1_eV": {"searched as H⁻ on metal": {"r²SCAN": 0.93, "HSE06": 0.77, "DD-PBE0": 0.36, "HISS": 0.44, "HSE06, relaxed": 0.72}, "searched as a hydroxyl beside two trapped electrons": {"r²SCAN": 0.76, "HSE06": 0.68, "DD-PBE0": 0.35, "HISS": 0.59, "HSE06, relaxed": 0.61}}, "that_level_with_the_lower_forms_one_hop_away_eV": {"r²SCAN": 0.76, "HSE06": 0.68, "DD-PBE0": 0.28, "HISS": 0.44, "HSE06, relaxed": 0.61}, "stable_charge_at_the_conduction_edge,_before_any_hop": {"r²SCAN": "+1", "HSE06": "+1", "DD-PBE0": "+1", "HISS": "+1", "HSE06, relaxed": "+1"}, "those_methods_agree_on_it": true, "notes": ["In the first form at −1, the film doesn't go back once the defect is undone, but in r²SCAN stays 2.12 eV over where it began.", "In the second form at −1, in r²SCAN, HSE06, HISS and relaxed HSE06, the highest filled level lies over the conduction edge or within 0.3 eV of it, so in a larger cell the band may take its electrons."], "note_on_the_runs": "A run of rough relaxations has up to four, with the time of all and the steps of the longest.", "run_times": ["rough r²SCAN relaxations of a search, in our DFT code, 31 runs (174 to 175 atoms): 35 to 473 s each on 8 vCPUs (AMD EPYC).", "relaxations with a learned potential, and not DFT, 2 runs (175 atoms): 4 to 6 s each on one shared H100.", "r²SCAN relaxation and single point, in our DFT code, 6 runs (174 to 175 atoms): 167 to 871 s each on 8 vCPUs (AMD EPYC, Intel Xeon).", "single points in HSE06, DD-PBE0, HISS, with the search for lower states, in our DFT code, 4 runs (174 to 175 atoms): 43 to 60 s each on one H100.", "HSE06 relaxation and single point, in our DFT code, 4 runs (174 to 175 atoms): 24 to 31 s each on one H100.", "r²SCAN force constants by finite differences, in our DFT code, 3 runs (175 atoms): 283 to 1,188 s each on 8 vCPUs (Intel Xeon).", "rough r²SCAN relaxations of a search, in our DFT code, 29 runs (174 to 175 atoms): 116 to 2,506 s each on 4 vCPUs (AMD EPYC, Intel Xeon).", "the molecule H₂ in each method, in our DFT code (2 atoms): 59 s on one H200.", "single points in r²SCAN, HSE06, DD-PBE0, HISS, with the search for lower states, in our DFT code (174 atoms): 139 s on one H100.", "single points in HSE06, with the search for lower states, in our DFT code (174 atoms): 41 s on one H100."]}